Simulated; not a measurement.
{"formula": "BiScS2", "space_group": "P3m1", "property": "plasma frequency and Fermi velocity", "method": {"name": "r²SCAN+rVV10", "program": "The DFT code and BoltzTraP2 26.3.1", "known_error": "In our tests on 28 metals, its plasma frequencies missed the measured ones by 13% in the median and were mostly too high, most of all in the magnets Fe and FeSn, at 1.7 and 2.6 times the measured."}, "notes": ["BoltzTraP2 interpolated the bands from 619 irreducible k-points. The sums over the Fermi surface are at 300 K, without spin–orbit coupling. The plasma frequency is Drude's, unscreened. All electrons are taken to have one mean free path λ, which isn't calculated. Correlations that make electrons heavier are left out."], "values": {"plasma_frequency_eV": 4.27, "rms_fermi_velocity_1e5_m_per_s": 10.6, "resistivity_times_mean_free_path_1e-16_ohm_m2": 28.8, "lowest_plasma_frequency_eV": 0.34, "highest_plasma_frequency_eV": 5.22, "resistivity_times_mean_free_path_along_best_axis_1e-16_ohm_m2": 19.3, "resistivity_times_mean_free_path_along_worst_axis_1e-16_ohm_m2": null}, "structure": {"cell": {"a": 3.643, "c": 8.24}, "sites": [["Bi", "1a", 0, 0, 0], ["Sc", "1b", "1/3", "2/3", 0.4976], ["S", "1a", 0, 0, 0.3158], ["S", "1c", "2/3", "1/3", 0.6668]], "relaxed_in": "r²SCAN+rVV10", "starting_structure": "a calculated one from the Alexandria database"}, "ground_state": {"method": "r²SCAN+rVV10", "program": "dft", "energy_above_hull_meV_per_atom": 77, "magnetic_order": "none"}, "notes_on_the_results": {"notes": ["The plasma frequency is 5.22 eV in the ab plane and 0.34 along c, with a root mean square of 4.27. On their own k-mesh, these sums have 0.15 states per eV and atom at the Fermi level.", "The resistivity times λ is 19.3 × 10⁻¹⁶ Ω m² in the ab plane and 4500 along c, with a harmonic mean of 28.8. A product of over 999 isn't given as a value, since it is only rough, and the k-mesh's noise can make it far too low."]}, "run_times": {"this_property": ["r²SCAN+rVV10 single point with band energies, 4 runs (4 atoms, 605 k-points): from 10 s (bands at 266 k-points) to 22 s (bands at 320 k-points) on 4 vCPUs (Intel Xeon), summing to 62 s.", "r²SCAN+rVV10 single point with band energies (4 atoms, 605 k-points, bands at 619 k-points): 5 s on 16 vCPUs (AMD EPYC).", "BoltzTraP2, band interpolation and Boltzmann transport, 3 runs (4 atoms, 2 bands): from 5 s (96 irreducible k-points) to 6 s (619 irreducible k-points) on 4 vCPUs (AMD EPYC), summing to 16 s.", "Together these used 6.5 vCPU-minutes."]}}